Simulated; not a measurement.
{"formula": "SrLa2Se3", "space_group": "P-3m1", "property": "optical response and colour of a metal", "method": {"name": "r²SCAN+rVV10", "program": "dft", "known_error": "In our tests on 21 metals, its reflectance near 633 nm missed the measured one by 4 percentage points in the median, but by 19 to 28 in copper, TiN and AuAl₂, and in an earlier test by 38 in VN."}, "notes": ["The spectrum is that of independent particles, without local fields or spin–orbit coupling. The free electrons' damping isn't calculated, but taken as 0.1 eV. The transitions between bands are smeared by 0.1 eV, and their lifetimes, which would smooth peaks and dips, are left out.", "A reflectance is a flat surface's at normal incidence, and the colour is that of its mirror reflection in daylight. They and ε are means over polarisations. The film is free-standing and has that mean ε, and the sunlight is AM1.5G. The sphere is far smaller than the wavelength, and a value for a range is a mean over photon energy. The dip is the lowest clear local minimum from 390 to 750 nm, and its place is only rough.", "r²SCAN+rVV10 misplaces the f levels of La, so the transitions from or to them are unreliable.", "The lowest plasmon is taken as the first energy at which ε₁ rises through zero with an ε₂ under 2, or under 5 if that zero is sharp. The strongest peak of energy loss can lie far higher."], "structure": {"cell": {"a": 4.328, "c": 10.649}, "sites": [["Sr", "1a", 0, 0, 0], ["La", "2d", "1/3", "2/3", 0.3436], ["Se", "1b", 0, 0, 0.5], ["Se", "2d", "1/3", "2/3", 0.8296]], "relaxed_in": "r²SCAN+rVV10", "starting_structure": "a calculated one from the Open Quantum Materials Database"}, "values": {"unscreened_plasma_energy_of_free_electrons_eV": 2.92, "least_unscreened_plasma_energy_over_polarisations_eV": 1.52, "polarisation_of_plasmon_and_onset": "across c", "lowest_plasmon_eV": 1.79, "interband_onset_eV": null, "width_of_clear_window_above_plasmon_eV": 0.0, "reflectance_percent": {"450 nm": 13, "550 nm": 17, "633 nm": 15, "650 nm": 17}, "permittivity_at_633_nm": {"ε1": 1.1, "ε2": 2.3}, "dip_in_reflectance": {"wavelength_nm": 410, "reflectance_percent": 11}, "interband_ε2": {"0.5 eV": 13, "0.75 eV": 6.3, "1 eV": 28, "1.25 eV": 8.2, "1.5 eV": 3.6, "2 eV": 2.4, "3 eV": 1.7, "5 eV": 7.5}, "colour_CIELAB": {"L*": 47, "a*": -5, "b*": 7, "C*": 9}, "sunlight_absorbed_by_an_opaque_piece_percent": 57, "daylight_through_a_10_nm_film_percent": 73, "width_of_hyperbolic_range_eV": 0.51, "absorption_of_a_small_sphere_in_water_um2_per_um3": {"400 to 700 nm": 18, "700 to 1350 nm": 25}, "mean_interband_ε2_from_800_to_2500_nm": 11}, "ground_state": {"method": "r²SCAN+rVV10", "program": "dft", "energy_above_hull_meV_per_atom": 18, "magnetic_order": "none"}, "notes_on_the_results": {"notes": ["The free electrons' plasma energy is 2.92 eV (3.4 across c and 1.5 along c). The plasmon is given for light polarised across c, where the crystal conducts best. With the transitions between bands, the lowest plasmon lies at 1.79 eV, where that polarisation's ε₁ rises through zero and ε₂, with the free electrons' part, is 1.6. By axis, the lowest plasmons are: 1.79 eV across c and none under 8 eV (a zero at 0.31 eV is too damped) along c.", "Up to 8 eV, the mean ε₂ of the transitions between bands has local peaks of 28 at 1.0 eV, 3.2 at 2.4 eV and 8.5 at 6.2 eV. For light polarised across c, the ε₂ of the transitions between bands is already over 1 at 0.3 eV, the lowest energy that is looked at, so no onset is given. But it falls under 1 higher up. Counting only energies below 5 eV, it stays there longest from 3.07 eV, and that stretch ends at 3.37 eV. It is over 1 at the plasmon, so no clear window, in which it would stay under 1, opens there.", "At 633 nm, by axis, ε is 1.6 + 2.2i across c and −0.05 + 2.6i along c. Depending on the polarisation, it reflects 12% across c and 23% along c, a contrast of 11 points.", "Between 0.5 and 5 eV, a small sphere of it in water absorbs with its most prominent peak at 1.52 eV, where its cross-section for each volume is 57 μm² per μm³ and ε is −3.2 + 2.1i for the polarisation that absorbs most. The sphere's plasmon needs ε₁ near −3.5 and a small ε₂.", "From 0.38 eV to 0.89 eV the crystal is hyperbolic: ε₁ is negative for one polarisation and positive for another, and in both larger in size than ε₂. The loss matters least at 0.68 eV, where ε is −35 + 10i across c and 30 + 4.3i along c. Its lower end is set by the positive ε₁, and just beyond it ε is 6.3 + 7.6i along c. Its upper end is set by the positive ε₁, and just beyond it ε is 46 + 47i along c."]}, "run_times": {"this_property": ["r²SCAN+rVV10 single point with independent-particle optics (6 atoms, 400 k-points, 118 bands, k·p interpolation between the k-points): 66 s on 4 vCPUs (AMD EPYC)."]}}